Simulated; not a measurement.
{"formula": "KCdBe2F8", "space_group": "C2/m", "property": "refractive index and optical absorption", "method": {"name": "r²SCAN by independent particles, moved to HSE06's gap, without excitons, local fields, phonons or spin–orbit coupling", "program": "dft", "known_error": "We have no test on magnets, and in our tests on 54 other crystals with direct gaps over 1.2 eV, it missed the refractive index measured below the gap by 3% on average."}, "notes": ["The onsets share the error of HSE06's gap. We have no test on such magnets, and in our tests on 44 magnetic insulators of 3d metals HSE06 missed the measured gap by 0.7 eV on average.", "Coordinates of k are in the reciprocal axes of the conventional cell.", "The remaining notes are on the crystal's structure and ground state.", "Where the moments lie on non-metals, the gap in r²SCAN can be far narrower than a hybrid functional's.", "r²SCAN can choose the wrong magnetic order, or give one to a crystal that really has none."], "caution": "Some of these results are doubtful; see the notes after them.", "structure": {"cell": {"a": 8.558, "b": 5.763, "c": 7.616, "beta": 127.55}, "sites": [["K", "2a", 0, 0, 0], ["Cd", "2c", 0, 0, 0.5], ["Be", "4i", 0.4604, 0, 0.6955], ["F", "4i", 0.2549, 0, 0.4714], ["F", "4i", 0.3838, 0, 0.8447], ["F", "8j", 0.0807, 0.2811, 0.7452]], "relaxed_in": "r²SCAN", "starting_structure": "a calculated one from the Alexandria database"}, "values": {"refractive_index_at_long_wavelengths": 1.55, "electronic_permittivity": 2.45, "refractive_index_at_589_nm": 1.62, "refractive_index_at_589_nm_by_polarisation": {"along b": 1.42, "along a": 1.45, "perpendicular to the ab plane": 1.99}, "birefringence_at_long_wavelengths": 0.396, "birefringence_at_589_nm": 0.57, "abbe_number": 7.2, "onset_of_direct_absorption_at_1_per_μm_eV": 2.91, "onset_above_band_gap_eV": 0.18, "onset_of_direct_absorption_at_10_per_μm_eV": 3.59, "direct_absorption_at_589_nm_per_μm": 0, "efficiency_of_an_ideal_solar_cell_0.5_μm_thick_by_direct_absorption_percent": 5.8}, "ground_state": {"method": "r²SCAN", "program": "dft", "energy_above_hull_meV_per_atom": 50, "magnetic_order": "ferromagnetic", "kind_of_order_is_decided_in_this_method": false}, "notes_on_the_results": {"notes": ["Every transition is moved up by 1.60 eV, which makes the least direct gap 2.79 eV, as in HSE06. The band gap in HSE06 is 2.73 eV, and without phonons nothing is absorbed between the two.", "The transition across r²SCAN's least direct gap, at a point near k = (0.62, 0, −0.75), is forbidden or nearly so: its Kane energy 2|p|²/m is under 0.01 eV. No transition at that point up to 3.0 eV higher has a mean Kane energy of 1 eV.", "Some polarisation reaches 1 per μm at 2.81 eV, and at 3.21 eV all of them do, a spread of 0.40 eV. The first polarisation lies along b and the last at 10° from a, 90° apart. In between, the strongest absorption falls back to 0.88 per μm, at 2.89 eV.", "Up to 10 eV, the mean ε₂, smoothed by 0.1 eV, has peaks of 1.3 at 3.1 eV, 3.3 at 3.7 eV, 0.18 at 6.4 eV and 0.72 at 9.9 eV.", "The mean indices, the absorption, its onsets and the efficiency are from n and k averaged over the three principal polarisations, whose permittivities are the eigenvalues of the complex tensor. The electronic permittivity is the mean of those eigenvalues in the static limit, and so needn't be the mean index squared.", "Sunlight (AM1.5G) offers 3.7 mA/cm² above the band gap of 2.73 eV, of which a film 500 nm thick on a mirror, with no reflection at its front, absorbs 2.6 by direct transitions. With only the radiative loss of a perfect absorber with that gap, a film's efficiency would be 5.8%. That is as uncertain as the absorption near the edge.", "The shift exceeds the gap that it corrects, so the strength of the absorption near the edge is uncertain. Where that absorption is strong, the index is uncertain too, even at long wavelengths. In a magnet one shift for all transitions is crude, and those within an ion's own shell, which colour many such crystals, are missing.", "The remaining notes are on the crystal's structure and ground state.", "The crystal's relaxation moved far from the starting structure.", "The magnetic order is undecided, since the lowest states are too close to rank with confidence.", "The gap depends on the order: in r²SCAN and on the same k-points, another state, with opposed spins and no net moment, has a gap that is 0.06 eV wider."]}, "run_times": {"this_property": ["HSE06 single point with band energies (12 atoms, 48 k-points, bands at 4 k-points, spin-polarised): 49 s on 16 vCPUs (Intel Xeon).", "r²SCAN single point with independent-particle optics (12 atoms, 288 k-points, 79 bands, k·p interpolation between the k-points, spin-polarised): 39 s on 16 vCPUs (Intel Xeon).", "r²SCAN single point with independent-particle optics (12 atoms, 288 k-points, 1 k-point for the optics, 16 empty bands, spin-polarised): 41 s on 16 vCPUs (Intel Xeon).", "Together these used 34 vCPU-minutes."]}}